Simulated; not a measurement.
{"material": "Ni₃B on BAs(001)", "family": "metallic compounds on III–V and II–VI semiconductors", "design": {"semiconductor": "BAs", "face": "(001)", "contact": "Ni3B"}, "name": "Ni₃B on BAs(001)", "semiconductor": "BAs", "semiconductor_face": "(001)", "contact": "Ni3B", "contact_structure": "relaxed from COD 8102955", "contact_space_group": "Pnma", "spin": "none, so any magnetic order is left out", "terminating_element": null, "segregated_element": null, "method": "Periodic cells of alternating semiconductor and contact, each with two interfaces and its own orientation of the contact, which takes the strain. The learned potential PET-MAD chose each cell's endings and arrangement. Our DFT code then relaxed all but the semiconductor's middle in r²SCAN (PAW, 480 eV). A barrier joins r²SCAN's Fermi level to the bulk's HSE06 band edges through the electrostatic potential in that middle, with spin–orbit coupling in the valence edge. It and the interface energy are means of the cell's two interfaces. The interface energy is against the bulk semiconductor and the strained contact, whose strain energy is the learned potential's, at the chemical potentials given, which are in the middle of any range that is left free, and against the pure element for any added atoms. That with no reservoir has each cell at the potentials that favour it least, of those that the two crystals allow. A relaxation has settled once its forces are under 0.12 eV/Å and the next step promises under 0.03 eV, or once they are under 0.35 eV/Å and two steps have gained under 0.03 eV.", "check_against_measurements": {"summary": "This method failed its comparison with measurements on such contacts. Against 47 published barriers of cleanly laid contacts on III–V crystals, nearly all pure metals and two on an antimony-covered face, it was 0.30 eV off (root mean square), and 0.19 eV too low on average. The difference between two contacts on one crystal was 0.22 eV off, which is worse than the 0.17 eV of predicting none, though the difference between two semiconductors under one metal did beat that. These compounds, the ordered alloys and interface energies are unchecked. So these values are this method's, and aren't known to be a real contact's.", "properties": {}}, "notes": ["arsenic's chemical potential is against its layers as r²SCAN relaxed them, which lie much further apart than in grey arsenic", "every interface is clean and at 0 K; the search lets the outer 3 to 4 Å of each crystal mix, which for a reactive metal can take up most or all of the contact, as that may be only 11 Å thick", "the search is short and can miss the lowest arrangement, and the barriers have no image lowering or band bending", "the k-mesh is shifted to leave out the zone's centre, so states at a band's very edge aren't sampled; a negative barrier means that the Fermi level lies in the band, and its size is rough", "VASP supplied the band edges' small steps from the k-mesh to the true extrema, and the spin–orbit shift"], "electron_barrier_eV": 1.34, "hole_barrier_eV": 0.43, "hse06_band_gap_eV": 1.76, "interface_energy_J_per_m2": 1.25, "interface_energy_with_no_reservoir_J_per_m2": 1.31, "values_are": "means over the cells", "cells_without_a_result": 0, "barrier_standard_error_eV": 0.1, "barrier_standard_error_is": "from the 0.14 eV by which such a contact's cells usually scatter", "chemical_potentials_against_the_elements_eV": {"B": -0.1, "As": -0.1, "Ni": -0.29}, "cells": [{"contact_face": "(101)", "contact_strains_percent": [3.2, 0.6], "area_angstrom2": 45.8, "formula": "As36B48Ni49", "electron_barrier_eV": 1.28, "hole_barrier_eV": 0.48, "interface_energy_J_per_m2": 1.12, "rough_electron_barriers_at_the_semiconductors_upper_and_lower_faces_from_the_field_in_its_middle_eV": [1.42, 1.14], "k_mesh": [4, 4, 1], "largest_force_eV_per_angstrom": 0.041, "relaxation_settled": true, "thickest_mixed_layer_angstrom": 0.0, "contact_atoms": 65, "contact_atoms_over_3.6_angstrom_from_the_semiconductors": 44, "structure_from_the_learned_potential": {"lattice_angstrom": [[6.769, 0.0, 0.0], [0.0, 6.769, 0.0], [3.381, 0.781, 34.446]], "species": ["Ni", "Ni", "Ni", "Ni", "Ni", "B", "B", "B", "Ni", "Ni", "Ni", "Ni", "B", "Ni", "Ni", "Ni", "Ni", "As", "As", "As", "As", "B", "B", "B", "B", "As", "As", "As", "As", "B", "B", "B", "B", "As", "As", "As", "As", "B", "B", "B", "B", "As", "As", "As", "As", "B", "B", "B", "B", "As", "As", "As", "As", "B", "B", "B", "B", "As", "As", "As", "As", "B", "B", "B", "B", "As", "As", "As", "As", "B", "B", "B", "B", "As", "As", "As", "As", "B", "B", "B", "B", "As", "As", "As", "As", "Ni", "Ni", "Ni", "Ni", "Ni", "B", "Ni", "Ni", "B", "B", "Ni", "Ni", "B", "Ni", "Ni", "Ni", "Ni", "Ni", "Ni", "Ni", "Ni", "B", "B", "Ni", "Ni", "Ni", "Ni", "B", "B", "Ni", "Ni", "Ni", "Ni", "Ni", "Ni", "Ni", "Ni", "B", "B", "Ni", "Ni", "Ni", "Ni", "B", "B", "Ni", "Ni", "Ni"], "cartesian_positions_angstrom": [[1.695, 1.849, -13.432], [5.077, 2.669, -12.894], [3.77, 0.558, -12.666], [6.389, 0.558, -12.665], [1.694, 5.824, -12.576], [1.694, 3.817, -12.084], [1.694, 0.86, -11.744], [5.079, 6.29, -11.573], [3.842, 4.717, -11.447], [6.317, 4.718, -11.452], [2.975, 2.44, -11.21], [0.417, 2.439, -11.208], [5.082, 3.252, -11.114], [5.08, 1.359, -10.607], [0.358, 0.006, -10.46], [3.035, 0.007, -10.462], [1.693, 4.362, -10.199], [0.06, 1.683, -8.977], [3.33, 1.685, -8.976], [6.741, 5.181, -8.949], [3.412, 5.182, -8.949], [5.079, 1.709, -7.819], [5.077, 5.062, -7.773], [1.691, 5.041, -7.776], [1.694, 1.708, -7.729], [5.078, 0.015, -6.6], [5.077, 3.377, -6.583], [1.693, 6.762, -6.582], [1.692, 3.39, -6.553], [3.388, 3.385, -5.377], [3.388, 6.77, -5.39], [-0.003, 3.386, -5.377], [-0.002, 6.77, -5.389], [3.39, 5.08, -4.188], [3.386, 1.691, -4.188], [-0.004, 5.081, -4.188], [-0.001, 1.691, -4.188], [5.077, 1.692, -2.992], [5.077, 5.077, -2.992], [1.692, 1.692, -2.992], [1.692, 5.077, -2.992], [5.077, 3.384, -1.795], [5.077, 6.769, -1.795], [1.692, 3.384, -1.795], [1.692, 6.769, -1.795], [0.0, 6.769, -0.598], [0.0, 3.384, -0.598], [3.384, 6.769, -0.598], [3.384, 3.384, -0.598], [0.0, 1.692, 0.598], [0.0, 5.077, 0.598], [3.384, 1.692, 0.598], [3.384, 5.077, 0.598], [1.692, 5.077, 1.795], [1.692, 1.692, 1.795], [5.077, 5.077, 1.795], [5.077, 1.692, 1.795], [1.692, 6.769, 2.992], [1.692, 3.384, 2.992], [5.077, 6.769, 2.992], [5.077, 3.384, 2.992], [3.384, 3.382, 4.186], [3.385, 6.769, 4.188], [-0.001, 3.382, 4.186], [-0.002, 6.77, 4.188], [3.389, 5.073, 5.377], [3.381, 1.695, 5.392], [-0.005, 5.073, 5.376], [0.003, 1.695, 5.392], [1.691, 5.067, 6.549], [5.076, 1.701, 6.576], [5.076, 5.076, 6.586], [1.692, 1.686, 6.604], [1.692, 6.72, 7.765], [5.076, 0.017, 7.765], [1.691, 3.415, 7.78], [5.075, 3.38, 7.799], [0.002, 6.747, 8.95], [3.38, 6.745, 8.952], [0.014, 3.398, 8.994], [3.365, 3.397, 8.995], [0.102, 1.676, 10.136], [3.276, 1.674, 10.138], [6.605, 5.072, 10.205], [3.541, 5.069, 10.207], [5.073, 1.42, 11.431], [1.688, 1.761, 11.814], [5.072, 4.997, 11.951], [0.407, 6.419, 12.003], [2.965, 6.42, 12.004], [5.07, 3.055, 12.588], [2.964, 3.939, 12.908], [0.409, 3.939, 12.909], [5.071, 0.081, 12.965], [1.685, 5.537, 13.26], [3.745, 1.639, 13.318], [6.397, 1.638, 13.32], [1.686, 2.561, 13.679], [6.326, 5.893, 14.202], [3.816, 5.892, 14.202], [1.687, 0.549, 14.202], [5.072, 3.715, 14.41], [1.687, 4.677, 15.053], [2.925, 2.526, 15.323], [0.449, 2.527, 15.323], [5.072, 1.062, 15.341], [5.071, 5.855, 15.783], [5.072, 2.873, 16.245], [0.43, -0.019, 16.305], [2.945, -0.019, 16.306], [3.808, 4.453, 16.472], [6.336, 4.454, 16.472], [1.687, 1.564, 16.563], [1.688, 5.315, 16.959], [1.689, 3.368, 17.486], [3.82, 1.916, 17.497], [6.325, 1.917, 17.497], [5.073, 6.482, 17.681], [1.688, 0.716, 18.374], [2.947, 5.309, 18.564], [0.43, 5.309, 18.564], [5.073, 3.891, 18.57], [5.073, 1.95, 19.108], [5.073, 5.671, 19.539], [0.411, 2.796, 19.56], [2.967, 2.797, 19.561], [3.822, 0.488, 19.722], [6.326, 0.488, 19.722], [1.688, 4.396, 19.815], [1.69, 1.382, 20.235], [1.69, 6.183, 20.823], [3.798, 4.744, 20.797], [6.351, 4.745, 20.796]]}, "structure_relaxed_in_r2scan": {"lattice_angstrom": [[6.769, 0.0, 0.0], [0.0, 6.769, 0.0], [3.379, 0.814, 34.451]], "species": ["Ni", "Ni", "Ni", "Ni", "Ni", "B", "B", "B", "Ni", "Ni", "Ni", "Ni", "B", "Ni", "Ni", "Ni", "Ni", "As", "As", "As", "As", "B", "B", "B", "B", "As", "As", "As", "As", "B", "B", "B", "B", "As", "As", "As", "As", "B", "B", "B", "B", "As", "As", "As", "As", "B", "B", "B", "B", "As", "As", "As", "As", "B", "B", "B", "B", "As", "As", "As", "As", "B", "B", "B", "B", "As", "As", "As", "As", "B", "B", "B", "B", "As", "As", "As", "As", "B", "B", "B", "B", "As", "As", "As", "As", "Ni", "Ni", "Ni", "Ni", "Ni", "B", "Ni", "Ni", "B", "B", "Ni", "Ni", "B", "Ni", "Ni", "Ni", "Ni", "Ni", "Ni", "Ni", "Ni", "B", "B", "Ni", "Ni", "Ni", "Ni", "B", "B", "Ni", "Ni", "Ni", "Ni", "Ni", "Ni", "Ni", "Ni", "B", "B", "Ni", "Ni", "Ni", "Ni", "B", "B", "Ni", "Ni", "Ni"], "cartesian_positions_angstrom": [[1.693, 1.876, -13.434], [5.078, 2.65, -12.899], [3.754, 0.55, -12.702], [6.402, 0.549, -12.702], [1.694, 5.832, -12.603], [1.694, 3.813, -12.117], [1.693, 0.867, -11.768], [5.078, 6.277, -11.628], [3.828, 4.723, -11.484], [6.327, 4.724, -11.485], [2.974, 2.449, -11.241], [0.413, 2.449, -11.241], [5.078, 3.276, -11.116], [5.078, 1.363, -10.686], [0.344, 0.022, -10.487], [3.043, 0.022, -10.487], [1.693, 4.41, -10.255], [0.037, 1.692, -8.982], [3.349, 1.692, -8.983], [6.738, 5.18, -8.97], [3.418, 5.179, -8.97], [5.078, 1.716, -7.806], [5.077, 5.065, -7.78], [1.693, 5.034, -7.793], [1.693, 1.707, -7.751], [5.077, 0.013, -6.592], [5.078, 3.384, -6.58], [1.693, 6.763, -6.593], [1.693, 3.384, -6.562], [3.388, 3.385, -5.378], [3.385, 6.766, -5.389], [-0.002, 3.385, -5.378], [0.0, 6.766, -5.389], [3.387, 5.077, -4.187], [3.386, 1.691, -4.189], [-0.002, 5.077, -4.187], [-0.001, 1.691, -4.189], [5.077, 1.692, -2.992], [5.077, 5.077, -2.992], [1.692, 1.692, -2.992], [1.692, 5.077, -2.992], [5.077, 3.384, -1.795], [5.077, 6.769, -1.795], [1.692, 3.384, -1.795], [1.692, 6.769, -1.795], [0.0, 6.769, -0.598], [0.0, 3.384, -0.598], [3.384, 6.769, -0.598], [3.384, 3.384, -0.598], [0.0, 1.692, 0.598], [0.0, 5.077, 0.598], [3.384, 1.692, 0.598], [3.384, 5.077, 0.598], [1.692, 5.077, 1.795], [1.692, 1.692, 1.795], [5.077, 5.077, 1.795], [5.077, 1.692, 1.795], [1.692, 6.769, 2.992], [1.692, 3.384, 2.992], [5.077, 6.769, 2.992], [5.077, 3.384, 2.992], [3.384, 3.383, 4.184], [3.385, 6.77, 4.19], [-0.0, 3.383, 4.184], [-0.001, 6.77, 4.19], [3.388, 5.071, 5.378], [3.379, 1.697, 5.392], [-0.005, 5.071, 5.378], [0.004, 1.697, 5.392], [1.691, 5.065, 6.551], [5.076, 1.706, 6.576], [5.075, 5.076, 6.585], [1.691, 1.689, 6.606], [1.69, 6.721, 7.767], [5.075, 0.013, 7.759], [1.69, 3.412, 7.788], [5.074, 3.389, 7.802], [-0.002, 6.747, 8.954], [3.382, 6.747, 8.953], [0.015, 3.401, 9.007], [3.364, 3.401, 9.007], [0.082, 1.677, 10.137], [3.296, 1.677, 10.137], [6.614, 5.08, 10.224], [3.533, 5.08, 10.223], [5.073, 1.4, 11.454], [1.689, 1.766, 11.812], [5.072, 4.989, 11.996], [0.422, 6.417, 12.04], [2.954, 6.416, 12.039], [5.072, 3.036, 12.584], [2.955, 3.932, 12.958], [0.42, 3.932, 12.957], [5.073, 0.08, 12.994], [1.688, 5.518, 13.286], [3.733, 1.629, 13.328], [6.412, 1.629, 13.329], [1.687, 2.528, 13.691], [6.328, 5.894, 14.228], [3.816, 5.895, 14.228], [1.688, 0.525, 14.244], [5.072, 3.707, 14.42], [1.687, 4.663, 15.076], [2.922, 2.512, 15.332], [0.453, 2.512, 15.333], [5.072, 1.069, 15.34], [5.072, 5.856, 15.79], [5.072, 2.869, 16.246], [0.424, -0.032, 16.341], [2.951, -0.032, 16.341], [3.804, 4.444, 16.463], [6.34, 4.444, 16.463], [1.688, 1.549, 16.571], [1.688, 5.298, 16.972], [1.688, 3.35, 17.507], [3.823, 1.931, 17.503], [6.321, 1.931, 17.503], [5.072, 6.488, 17.675], [1.688, 0.715, 18.379], [2.947, 5.298, 18.562], [0.428, 5.298, 18.562], [5.072, 3.913, 18.566], [5.072, 1.977, 19.118], [5.072, 5.688, 19.533], [0.399, 2.812, 19.576], [2.976, 2.812, 19.576], [3.822, 0.499, 19.696], [6.323, 0.499, 19.696], [1.688, 4.401, 19.818], [1.688, 1.401, 20.23], [1.688, 6.2, 20.806], [3.784, 4.785, 20.788], [6.361, 4.785, 20.788]]}}, {"contact_face": "(001)", "contact_strains_percent": [3.2, -1.2], "area_angstrom2": 68.7, "formula": "As54B73Ni70", "electron_barrier_eV": 1.39, "hole_barrier_eV": 0.37, "interface_energy_J_per_m2": 1.37, "k_mesh": [4, 4, 1], "largest_force_eV_per_angstrom": 0.041, "relaxation_settled": true, "thickest_mixed_layer_angstrom": 0.7, "contact_atoms": 94, "contact_atoms_over_3.6_angstrom_from_the_semiconductors": 60, "structure_from_the_learned_potential": {"lattice_angstrom": [[6.769, 0.0, 0.0], [0.0, 10.154, 0.0], [0.146, -2.874, 34.231]], "species": ["Ni", "Ni", "Ni", "Ni", "Ni", "Ni", "B", "B", "B", "B", "Ni", "B", "Ni", "B", "Ni", "B", "Ni", "Ni", "Ni", "Ni", "Ni", "Ni", "Ni", "As", "As", "As", "As", "As", "As", "B", "B", "B", "B", "B", "B", "As", "As", "As", "As", "As", "As", "B", "B", "B", "B", "B", "B", "As", "As", "As", "As", "As", "As", "B", "B", "B", "B", "B", "B", "As", "As", "As", "As", "As", "As", "B", "B", "B", "B", "B", "B", "As", "As", "As", "As", "As", "As", "B", "B", "B", "B", "B", "B", "As", "As", "As", "As", "As", "As", "B", "B", "B", "B", "B", "B", "As", "As", "As", "As", "As", "As", "B", "B", "B", "B", "B", "B", "As", "As", "As", "As", "As", "As", "B", "B", "B", "B", "B", "B", "As", "As", "As", "As", "As", "As", "Ni", "Ni", "B", "Ni", "Ni", "B", "Ni", "Ni", "Ni", "Ni", "Ni", "Ni", "Ni", "Ni", "B", "B", "B", "B", "Ni", "Ni", "Ni", "Ni", "Ni", "Ni", "Ni", "Ni", "Ni", "Ni", "Ni", "Ni", "B", "B", "B", "B", "Ni", "Ni", "Ni", "Ni", "Ni", "Ni", "Ni", "Ni", "Ni", "Ni", "Ni", "Ni", "B", "B", "B", "B", "Ni", "Ni", "Ni", "Ni", "Ni", "Ni", "Ni", "Ni", "Ni", "Ni", "Ni", "Ni", "B", "B", "B", "B", "Ni", "Ni", "Ni", "Ni", "Ni", "Ni"], "cartesian_positions_angstrom": [[1.562, 9.365, -12.959], [6.228, 7.988, -12.838], [3.664, 3.014, -12.817], [6.168, 3.061, -12.842], [3.682, 7.946, -12.798], [1.499, 4.29, -12.648], [4.986, 1.453, -12.464], [5.038, 6.622, -12.156], [1.976, 5.971, -11.879], [1.707, 7.73, -11.703], [5.004, 9.695, -11.702], [1.671, 2.49, -11.619], [5.041, 4.8, -11.387], [1.672, 0.616, -11.641], [0.143, 6.482, -10.975], [4.99, 2.833, -11.227], [6.625, 1.31, -11.204], [3.468, 1.329, -11.121], [0.41, 9.145, -10.918], [2.836, 9.222, -10.906], [3.453, 6.66, -10.742], [0.22, 3.6, -10.541], [3.048, 3.628, -10.532], [0.023, 5.224, -8.956], [6.768, 1.855, -9.008], [3.344, 1.884, -8.967], [3.406, 5.204, -8.938], [0.005, 8.132, -8.994], [3.384, 8.239, -8.974], [5.07, 1.751, -7.827], [1.667, 1.702, -7.804], [5.081, 8.39, -7.814], [5.096, 5.123, -7.75], [1.705, 5.127, -7.737], [1.689, 8.358, -7.781], [5.081, -0.001, -6.668], [1.681, 10.128, -6.648], [1.688, 3.396, -6.588], [5.087, 3.409, -6.583], [5.078, 6.771, -6.521], [1.697, 6.758, -6.5], [3.384, -0.009, -5.436], [3.385, 3.39, -5.389], [3.389, 6.77, -5.337], [-0.005, -0.003, -5.426], [0.003, 3.392, -5.38], [-0.001, 6.773, -5.339], [3.386, 1.686, -4.208], [3.386, 5.07, -4.175], [3.387, 8.474, -4.187], [0.0, 1.689, -4.202], [-0.001, 5.073, -4.173], [-0.003, 8.476, -4.185], [5.077, 8.461, -2.992], [5.077, 1.692, -2.992], [5.077, 5.077, -2.992], [1.692, 8.461, -2.992], [1.692, 1.692, -2.992], [1.692, 5.077, -2.992], [5.077, 0.0, -1.795], [5.077, 3.384, -1.795], [5.077, 6.769, -1.795], [1.692, 0.0, -1.795], [1.692, 3.384, -1.795], [1.692, 6.769, -1.795], [0.0, 6.769, -0.598], [0.0, 0.0, -0.598], [0.0, 3.384, -0.598], [3.384, 6.769, -0.598], [3.384, 0.0, -0.598], [3.384, 3.384, -0.598], [0.0, 8.461, 0.598], [0.0, 1.692, 0.598], [0.0, 5.077, 0.598], [3.384, 8.461, 0.598], [3.384, 1.692, 0.598], [3.384, 5.077, 0.598], [1.692, 5.077, 1.795], [1.692, 8.461, 1.795], [1.692, 1.692, 1.795], [5.077, 5.077, 1.795], [5.077, 8.461, 1.795], [5.077, 1.692, 1.795], [1.692, 6.769, 2.992], [1.692, 0.0, 2.992], [1.692, 3.384, 2.992], [5.077, 6.769, 2.992], [5.077, 0.0, 2.992], [5.077, 3.384, 2.992], [3.396, 3.384, 4.186], [3.396, 6.77, 4.185], [3.395, -0.006, 4.191], [-0.013, 3.384, 4.186], [-0.013, 6.77, 4.185], [-0.012, -0.005, 4.191], [3.407, 5.082, 5.375], [3.405, 8.453, 5.397], [3.402, 1.691, 5.38], [-0.024, 5.082, 5.375], [-0.022, 8.453, 5.397], [-0.018, 1.691, 5.38], [1.691, 5.083, 6.498], [1.692, 1.697, 6.528], [1.691, 8.446, 6.542], [5.075, 1.689, 6.62], [5.076, 5.08, 6.633], [5.076, 8.448, 6.66], [1.691, 3.417, 7.672], [1.691, -0.002, 7.693], [1.691, 6.735, 7.704], [5.075, 3.377, 7.838], [5.075, 0.012, 7.865], [5.075, 6.749, 7.908], [0.061, 3.393, 8.933], [3.32, 3.393, 8.935], [0.061, 0.007, 8.976], [3.319, 0.007, 8.978], [3.282, 6.737, 9.012], [0.098, 6.738, 9.013], [0.419, 1.719, 10.098], [2.959, 1.72, 10.102], [0.338, 8.474, 10.133], [3.041, 8.474, 10.133], [0.281, 5.017, 10.229], [3.1, 5.017, 10.232], [1.689, 4.119, 11.898], [1.688, 8.978, 12.008], [5.071, 6.424, 12.013], [6.407, 2.563, 12.046], [3.737, 2.564, 12.051], [5.071, 1.258, 12.103], [3.83, 7.822, 12.132], [6.319, 7.817, 12.133], [3.791, 5.146, 12.51], [6.354, 5.147, 12.503], [6.382, 0.077, 12.783], [3.766, 0.077, 12.793], [1.69, 1.636, 12.975], [1.691, 6.713, 12.97], [5.073, 3.698, 13.178], [5.076, 8.819, 13.361], [1.693, 9.976, 13.731], [1.693, 4.912, 13.708], [5.07, 6.938, 14.047], [5.072, 1.911, 14.086], [0.416, 3.436, 14.131], [2.959, 3.433, 14.141], [2.945, 8.468, 14.252], [0.428, 8.472, 14.25], [2.953, 0.833, 14.983], [2.973, 5.897, 14.92], [0.425, 0.827, 14.97], [0.4, 5.896, 14.904], [5.064, 9.488, 15.189], [5.068, 4.426, 15.016], [1.683, 2.346, 15.324], [1.683, 7.382, 15.408], [5.059, 1.179, 15.962], [5.059, 6.213, 15.922], [1.683, 4.147, 16.2], [1.69, 9.208, 16.276], [3.794, 2.69, 16.331], [3.798, 7.697, 16.375], [6.345, 2.686, 16.302], [6.344, 7.692, 16.362], [6.348, 0.147, 17.128], [6.338, 5.181, 17.083], [3.794, 0.145, 17.161], [3.801, 5.163, 17.108], [1.69, 1.623, 17.215], [1.696, 6.666, 17.269], [5.082, 3.692, 17.53], [5.077, 8.778, 17.518], [1.73, 9.983, 18.098], [1.728, 4.825, 18.062], [5.088, 1.89, 18.363], [5.081, 6.963, 18.413], [0.423, 3.356, 18.509], [0.43, 8.49, 18.49], [2.978, 3.337, 18.583], [2.974, 8.475, 18.532], [2.964, 0.891, 19.32], [3.0, 5.865, 19.266], [0.432, 0.824, 19.275], [0.411, 5.844, 19.229], [5.078, 9.519, 19.384], [5.08, 4.378, 19.389], [1.64, 2.298, 19.693], [1.677, 7.366, 19.499], [5.009, 1.226, 20.205], [5.062, 6.196, 20.275], [1.671, 4.057, 20.609], [1.677, 9.089, 20.7], [3.727, 2.679, 21.01], [3.78, 7.728, 20.717], [6.326, 2.659, 20.769], [6.379, 7.706, 20.631]]}, "structure_relaxed_in_r2scan": {"lattice_angstrom": [[6.769, 0.0, 0.0], [0.0, 10.154, 0.0], [0.13, -2.89, 34.239]], "species": ["Ni", "Ni", "Ni", "Ni", "Ni", "Ni", "B", "B", "B", "B", "Ni", "B", "Ni", "B", "Ni", "B", "Ni", "Ni", "Ni", "Ni", "Ni", "Ni", "Ni", "As", "As", "As", "As", "As", "As", "B", "B", "B", "B", "B", "B", "As", "As", "As", "As", "As", "As", "B", "B", "B", "B", "B", "B", "As", "As", "As", "As", "As", "As", "B", "B", "B", "B", "B", "B", "As", "As", "As", "As", "As", "As", "B", "B", "B", "B", "B", "B", "As", "As", "As", "As", "As", "As", "B", "B", "B", "B", "B", "B", "As", "As", "As", "As", "As", "As", "B", "B", "B", "B", "B", "B", "As", "As", "As", "As", "As", "As", "B", "B", "B", "B", "B", "B", "As", "As", "As", "As", "As", "As", "B", "B", "B", "B", "B", "B", "As", "As", "As", "As", "As", "As", "Ni", "Ni", "B", "Ni", "Ni", "B", "Ni", "Ni", "Ni", "Ni", "Ni", "Ni", "Ni", "Ni", "B", "B", "B", "B", "Ni", "Ni", "Ni", "Ni", "Ni", "Ni", "Ni", "Ni", "Ni", "Ni", "Ni", "Ni", "B", "B", "B", "B", "Ni", "Ni", "Ni", "Ni", "Ni", "Ni", "Ni", "Ni", "Ni", "Ni", "Ni", "Ni", "B", "B", "B", "B", "Ni", "Ni", "Ni", "Ni", "Ni", "Ni", "Ni", "Ni", "Ni", "Ni", "Ni", "Ni", "B", "B", "B", "B", "Ni", "Ni", "Ni", "Ni", "Ni", "Ni"], "cartesian_positions_angstrom": [[1.578, 9.382, -12.974], [6.242, 7.987, -12.844], [3.672, 3.017, -12.824], [6.179, 3.056, -12.857], [3.699, 7.956, -12.799], [1.503, 4.3, -12.631], [4.989, 1.458, -12.478], [5.052, 6.638, -12.113], [1.969, 5.996, -11.889], [1.692, 7.73, -11.723], [5.004, 9.696, -11.743], [1.67, 2.485, -11.629], [5.028, 4.793, -11.424], [1.658, 0.629, -11.644], [0.154, 6.479, -10.97], [4.988, 2.824, -11.234], [6.606, 1.312, -11.202], [3.473, 1.317, -11.134], [0.418, 9.158, -10.94], [2.83, 9.219, -10.913], [3.433, 6.654, -10.745], [0.203, 3.593, -10.55], [3.058, 3.615, -10.532], [0.011, 5.197, -8.942], [6.76, 1.867, -8.999], [3.35, 1.873, -8.966], [3.41, 5.179, -8.922], [0.004, 8.153, -9.0], [3.384, 8.252, -8.967], [5.069, 1.747, -7.831], [1.668, 1.7, -7.816], [5.085, 8.394, -7.822], [5.092, 5.119, -7.748], [1.702, 5.124, -7.744], [1.687, 8.359, -7.793], [5.08, -0.003, -6.667], [1.681, 10.124, -6.65], [1.688, 3.398, -6.588], [5.083, 3.41, -6.577], [5.075, 6.771, -6.531], [1.696, 6.758, -6.507], [3.384, -0.011, -5.438], [3.384, 3.388, -5.386], [3.39, 6.768, -5.341], [-0.005, -0.004, -5.428], [0.001, 3.39, -5.379], [-0.003, 6.772, -5.344], [3.384, 1.683, -4.21], [3.386, 5.071, -4.176], [3.387, 8.471, -4.189], [0.001, 1.686, -4.204], [-0.001, 5.074, -4.176], [-0.003, 8.473, -4.188], [5.077, 8.461, -2.992], [5.077, 1.692, -2.992], [5.077, 5.077, -2.992], [1.692, 8.461, -2.992], [1.692, 1.692, -2.992], [1.692, 5.077, -2.992], [5.077, 0.0, -1.795], [5.077, 3.384, -1.795], [5.077, 6.769, -1.795], [1.692, 0.0, -1.795], [1.692, 3.384, -1.795], [1.692, 6.769, -1.795], [0.0, 6.769, -0.598], [0.0, 0.0, -0.598], [0.0, 3.384, -0.598], [3.384, 6.769, -0.598], [3.384, 0.0, -0.598], [3.384, 3.384, -0.598], [0.0, 8.461, 0.598], [0.0, 1.692, 0.598], [0.0, 5.077, 0.598], [3.384, 8.461, 0.598], [3.384, 1.692, 0.598], [3.384, 5.077, 0.598], [1.692, 5.077, 1.795], [1.692, 8.461, 1.795], [1.692, 1.692, 1.795], [5.077, 5.077, 1.795], [5.077, 8.461, 1.795], [5.077, 1.692, 1.795], [1.692, 6.769, 2.992], [1.692, 0.0, 2.992], [1.692, 3.384, 2.992], [5.077, 6.769, 2.992], [5.077, 0.0, 2.992], [5.077, 3.384, 2.992], [3.397, 3.386, 4.185], [3.398, 6.772, 4.185], [3.394, -0.004, 4.191], [-0.012, 3.386, 4.186], [-0.014, 6.773, 4.185], [-0.01, -0.004, 4.191], [3.406, 5.084, 5.373], [3.402, 8.456, 5.395], [3.397, 1.692, 5.379], [-0.022, 5.084, 5.373], [-0.019, 8.456, 5.395], [-0.014, 1.692, 5.379], [1.692, 5.09, 6.495], [1.692, 1.703, 6.535], [1.692, 8.449, 6.544], [5.076, 1.69, 6.605], [5.076, 5.083, 6.627], [5.076, 8.454, 6.652], [1.691, 3.432, 7.675], [1.691, -0.003, 7.704], [1.691, 6.738, 7.706], [5.076, 3.376, 7.813], [5.076, 0.016, 7.844], [5.076, 6.756, 7.892], [0.053, 3.403, 8.931], [3.329, 3.403, 8.931], [0.056, 0.014, 8.977], [3.327, 0.013, 8.978], [3.281, 6.74, 9.015], [0.102, 6.74, 9.014], [0.416, 1.732, 10.096], [2.965, 1.731, 10.095], [0.312, 8.476, 10.137], [3.069, 8.476, 10.137], [0.231, 5.026, 10.234], [3.15, 5.024, 10.234], [1.69, 4.14, 11.861], [1.69, 9.003, 11.995], [5.073, 6.418, 12.04], [6.405, 2.559, 12.068], [3.743, 2.56, 12.068], [5.073, 1.255, 12.156], [3.826, 7.815, 12.166], [6.323, 7.813, 12.164], [3.79, 5.141, 12.556], [6.358, 5.141, 12.553], [6.383, 0.067, 12.804], [3.766, 0.067, 12.809], [1.691, 1.634, 13.016], [1.691, 6.743, 13.018], [5.074, 3.685, 13.196], [5.076, 8.814, 13.376], [1.69, 9.964, 13.743], [1.69, 4.913, 13.681], [5.074, 6.934, 14.089], [5.072, 1.909, 14.126], [0.42, 3.43, 14.159], [2.955, 3.431, 14.162], [2.953, 8.472, 14.279], [0.423, 8.47, 14.277], [2.955, 0.828, 14.993], [2.971, 5.891, 14.933], [0.425, 0.828, 14.987], [0.408, 5.89, 14.928], [5.068, 9.488, 15.196], [5.07, 4.429, 15.022], [1.688, 2.342, 15.325], [1.687, 7.375, 15.403], [5.062, 1.172, 15.988], [5.064, 6.208, 15.95], [1.683, 4.141, 16.222], [1.688, 9.21, 16.288], [3.794, 2.68, 16.347], [3.802, 7.694, 16.387], [6.342, 2.677, 16.335], [6.342, 7.692, 16.38], [6.35, 0.137, 17.139], [6.338, 5.167, 17.091], [3.787, 0.135, 17.159], [3.796, 5.159, 17.105], [1.69, 1.632, 17.215], [1.695, 6.674, 17.271], [5.073, 3.69, 17.532], [5.076, 8.769, 17.531], [1.719, 9.988, 18.103], [1.723, 4.832, 18.066], [5.081, 1.88, 18.376], [5.08, 6.944, 18.416], [0.426, 3.359, 18.534], [0.424, 8.496, 18.503], [2.976, 3.344, 18.586], [2.968, 8.484, 18.531], [2.96, 0.883, 19.32], [3.002, 5.863, 19.265], [0.426, 0.834, 19.281], [0.406, 5.846, 19.23], [5.073, 9.515, 19.39], [5.081, 4.368, 19.392], [1.654, 2.296, 19.715], [1.68, 7.366, 19.494], [5.01, 1.227, 20.221], [5.063, 6.189, 20.282], [1.688, 4.074, 20.595], [1.68, 9.107, 20.688], [3.715, 2.669, 20.979], [3.771, 7.723, 20.692], [6.342, 2.644, 20.787], [6.388, 7.699, 20.631]]}}], "notes_on_the_results": {"notes": ["the search could add or remove atoms at the chemical potentials given, as if from a reservoir, and the interface energy includes what that gained; had the two crystals been their only source, with pure elements left over, the same cells would give 1.31 J/m², or less if those elements reacted in turn"]}, "run_times": ["structure search with the learned potential PET-MAD, 2 runs (133 to 197 atoms): 1,023 to 1,233 s each on 16 vCPUs (AMD EPYC).", "r²SCAN relaxation in our DFT code, 2 runs (133 to 197 atoms): 126 to 225 s each on 16 vCPUs (AMD EPYC, Intel Xeon).", "r²SCAN single point in our DFT code (133 atoms): 478 s on 16 vCPUs (AMD EPYC).", "r²SCAN single point in our DFT code (197 atoms): 503 s on 16 vCPUs (Intel Xeon)."]}